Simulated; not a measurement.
{"formula": "Mg2Cu2Si", "space_group": "C2/c", "property": "optical response and colour of a metal", "method": {"name": "r²SCAN", "program": "dft", "known_error": "In our tests on 21 metals, its reflectance near 633 nm missed the measured one by 4 percentage points in the median, but by 19 to 28 in copper, TiN and AuAl₂, and in an earlier test by 38 in VN."}, "notes": ["The spectrum is that of independent particles, without local fields or spin–orbit coupling. The free electrons' damping isn't calculated, but taken as 0.1 eV. The transitions between bands are smeared by 0.1 eV, and their lifetimes, which would smooth peaks and dips, are left out.", "A reflectance is a flat surface's at normal incidence, and the colour is that of its mirror reflection in daylight. They and ε are means over polarisations. The film is free-standing and has that mean ε, and the sunlight is AM1.5G. The sphere is far smaller than the wavelength, and a value for a range is a mean over photon energy.", "r²SCAN puts the filled d bands of Cu too high, so any transitions from them begin too low, in a true metal by some tenths of an eV.", "The lowest plasmon is taken as the first energy at which ε₁ rises through zero with an ε₂ under 2, or under 5 if that zero is sharp. The strongest peak of energy loss can lie far higher. Over 8 eV ε₁ often grazes zero, so the plasmon can be many eV wide, and another zero could have counted. Its energy hasn't been tested against measurement."], "structure": {"cell": {"a": 8.83, "b": 5.265, "c": 6.855, "beta": 105.95}, "sites": [["Mg", "8f", 0.1568, 0.1164, 0.1483], ["Cu", "8f", 0.1224, 0.3676, 0.486], ["Si", "4e", 0, 0.6869, 0.25]], "relaxed_in": "r²SCAN", "starting_structure": "a calculated one from the Alexandria database"}, "values": {"unscreened_plasma_energy_of_free_electrons_eV": 4.77, "least_unscreened_plasma_energy_over_polarisations_eV": 4.5, "polarisation_of_plasmon_and_onset": "none, as they are those of the mean ε", "lowest_plasmon_eV": 14.31, "interband_onset_eV": null, "reflectance_percent": {"450 nm": 65, "550 nm": 62, "633 nm": 62, "650 nm": 62}, "permittivity_at_633_nm": {"ε1": -4.8, "ε2": 24}, "interband_ε2": {"0.5 eV": 74, "0.75 eV": 52, "1 eV": 38, "1.25 eV": 36, "1.5 eV": 30, "2 eV": 24, "3 eV": 15, "5 eV": 4.7}, "plasmonic_quality_−ε1/ε2_at_633_nm": 0.19, "colour_CIELAB": {"L*": 83, "a*": 1, "b*": -2, "C*": 2}, "sunlight_absorbed_by_an_opaque_piece_percent": 34, "daylight_through_a_10_nm_film_percent": 17, "width_of_hyperbolic_range_eV": 0.0, "absorption_of_a_small_sphere_in_water_um2_per_um3": {"400 to 700 nm": 12, "700 to 1350 nm": 4.2}, "mean_interband_ε2_from_800_to_2500_nm": 44}, "ground_state": {"method": "r²SCAN", "program": "dft", "energy_above_hull_meV_per_atom": 90, "magnetic_order": "none"}, "notes_on_the_results": {"notes": ["The free electrons' plasma energy is 4.77 eV (5.0 along b, 4.8 at 19° from c and 4.5 at 35° from a). With the transitions between bands, the lowest plasmon lies at 14.31 eV, where the mean ε₁ rises through zero and ε₂, with the free electrons' part, is 0.59.", "The mean ε₂ of the transitions between bands is already over 1 at 0.3 eV, the lowest energy that is looked at, so no onset is given. A clear window, in which it stays under 1 just above the plasmon, is looked for only where the plasmon lies under 5 eV.", "At 633 nm, by axis, ε is −9.6 + 26i at 29° from c, −9.3 + 20i along b and 4.6 + 27i at 13° from a. Depending on the polarisation, the reflectance runs from 56 to 65%, a contrast of 9 points.", "The absorption of a small sphere of it in water has no strong, clear peak between 0.5 and 5 eV, but rises to 109 μm² per μm³ by 5 eV. The sphere's plasmon needs ε₁ near −3.5 and a small ε₂.", "From 1.01 eV to 2.25 eV, ε₁ is negative for one polarisation and positive for another. But to count as hyperbolic it has to be larger in size than ε₂ in both, and no such range is 0.05 eV wide. Within that stretch it comes nearest at 1.48 eV, where ε is −15 + 26i along b and 6.7 + 25i at 5° from a."]}, "run_times": {"this_property": ["r²SCAN single point with independent-particle optics (10 atoms, 384 k-points, 111 bands, k·p interpolation between the k-points): 2.7 min on 4 vCPUs (AMD EPYC)."]}}